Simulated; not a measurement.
{"formula": "YMgPt", "space_group": "Pnma", "property": "relaxed structure and formation energy", "method": {"name": "r²SCAN", "program": "our DFT code", "known_error": "On alloys and other crystals with few anions or none in our tests, it missed measured formation enthalpies by 0.05 eV per atom and volumes by 1.5% on average. Its competing phases and elements may have used any of our builds. Put on one zero, their energies agreed within 0.13 meV per atom in nine of ten, but about one magnetic run in fifty ended in another state."}, "notes": ["A learned potential took the relaxation's first steps, and DFT finished it. No distortion of lower symmetry was looked for, except any that an order of spins or orbitals brings, so the crystal may be unstable against one.", "The values with spin–orbit coupling rest on a further run, with no atom moved. All the others leave it out. In our tests on six compounds, our DFT code and VASP differed by 0.01 eV per atom on average in the coupling's effect on the formation energy.", "The hull is built from a list of measured and predicted phases of these elements, in the same method. Most of those were relaxed by a learned potential and then loosely by DFT, which in a few left the potential's cell as it was.", "In our tests the cohesive energies of 22 transition metals missed by 0.4 eV per atom on average, and a compound carries its elements' errors in proportion.", "The states at the Fermi level are averaged over about 0.1 eV.", "The formation energy is relative to hcp Y (ferromagnetic in r²SCAN, unlike the real metal; the moments lower that metal by about 40 meV per Y atom), hcp Mg and fcc Pt."], "structure": {"cell": {"a": 7.083, "b": 4.201, "c": 8.555}, "sites": [["Y", "4c", 0.04, 0.25, 0.1761], ["Mg", "4c", 0.134, 0.25, 0.5597], ["Pt", "4c", 0.2487, 0.25, 0.8742]], "relaxed_in": "r²SCAN", "before_relaxation": {"source": "a calculated one from the Alexandria database", "space_group": "Pnma", "cell": {"a": 7.116, "b": 4.224, "c": 8.58}, "sites": [["Y", "4c", 0.0397, 0.25, 0.1762], ["Mg", "4c", 0.1347, 0.25, 0.5598], ["Pt", "4c", 0.2487, 0.25, 0.8748]]}}, "values": {"formation_energy_eV_per_atom": -1.016, "energy_above_hull_meV_per_atom": 0, "cohesive_energy_eV_per_atom": 4.85, "band_gap_eV": 0.0, "states_at_fermi_level_per_eV_per_atom": 0.49, "unenhanced_sommerfeld_coefficient_mJ_per_K2_per_mol_of_atoms": 1.15, "density_g_per_cm3": 8.04, "volume_Å3_per_atom": 21.21, "magnetic_order": "none", "formation_energy_with_spin_orbit_eV_per_atom": -1.001, "band_gap_with_spin_orbit_eV": 0.0, "states_at_fermi_level_with_spin_orbit_per_eV_per_atom": 0.5, "dimensions_of_bonding": 3, "is_polar": false, "nearest_neighbours_Å": {"Mg–Pt": 2.76, "Y–Pt": 2.96}, "neighbours": {"Y": "5 Pt (2 at 2.96, 1 at 2.98 and 2 at 3.09 Å) and 6 Mg at 3.28 to 3.51 Å", "Mg": "4 Pt (2 at 2.76, 1 at 2.79 and 1 at 2.81 Å), 2 Mg at 3.01 Å and 6 Y at 3.28 to 3.51 Å [distorted cuboctahedron]", "Pt": "4 Mg (2 at 2.76, 1 at 2.79 and 1 at 2.81 Å) and 5 Y (2 at 2.96, 1 at 2.98 and 2 at 3.09 Å)"}, "shortest_distances_of_other_pairs_Å": {"Y–Y": 3.72}, "lowest_mixture_of_other_formulas": [{"formula": "YMg2Pt", "space_group": "Cmcm", "share_of_atoms": 0.667, "formation_energy_eV_per_atom": -0.755, "structure_is_from": "Alexandria"}, {"formula": "YPt", "space_group": "Pnma", "share_of_atoms": 0.333, "formation_energy_eV_per_atom": -1.351, "structure_is_from": "the Materials Project"}], "energy_above_that_mixture_meV_per_atom": -62}, "notes_on_the_results": {"notes": ["Another structure of this formula, one built by analogy in space group P-62m, lies 7 meV per atom above the crystal.", "The relaxed crystal is itself among the listed phases, one from our own calculations.", "No lower state came from starting with parallel or opposed spins."]}, "run_times": {"relaxation_and_ground_state": ["The learned potential PET-MAD, first guess at the structure, which DFT may not use (12 atoms): 16 s on 4 vCPUs (AMD EPYC).", "Our DFT code, r²SCAN single point, 8 runs (12 atoms): from 11 s (144 k-points, light settings) to 37 s (120 k-points, spin-polarised, light settings) on 4 vCPUs (AMD EPYC), summing to 2.9 min.", "Our DFT code, r²SCAN single point, 4 runs: from 11 s (12 atoms, 120 k-points, spin-polarised, light settings) to 25 s (24 atoms, 72 k-points, spin-polarised, light settings) on 16 vCPUs (AMD EPYC), summing to 73 s.", "Our DFT code, r²SCAN relaxation (12 atoms, 144 k-points, 5 steps): 9 s on 16 vCPUs (AMD EPYC).", "Our DFT code, r²SCAN single point with band energies (12 atoms, 168 k-points, bands at 186 k-points): 11 s on 16 vCPUs (AMD EPYC).", "Our DFT code, r²SCAN single point with density of states (12 atoms, 72 k-points, 576-point k-mesh for the density of states): 11 s on 16 vCPUs (AMD EPYC).", "Our DFT code, r²SCAN+SOC single point with density of states (12 atoms, 72 k-points, 576-point k-mesh for the density of states): 26 s on 16 vCPUs (AMD EPYC).", "Together these used 47 vCPU-minutes."]}}